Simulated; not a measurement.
{"formula": "CsRbNaAs", "space_group": "P-3m1", "property": "relaxed structure and formation energy", "method": {"name": "r²SCAN+rVV10", "program": "dft"}, "notes": ["A learned potential took the relaxation's first steps, and DFT finished it. No distortion of lower symmetry was looked for, except any that an order of spins or orbitals brings, so the crystal may be unstable against one.", "The hull is built from a list of measured and predicted phases of these elements, in the same method. Most of those were relaxed by a learned potential and then loosely by DFT, which in a few left the potential's cell as it was.", "The formation energy is relative to bcc Cs, bcc Rb, bcc Na and grey As.", "Our list of phases has no other structure of this formula, so none was compared."], "caution": "Some of these results are doubtful; see the notes after them.", "structure": {"cell": {"a": 5.411, "c": 11.697}, "sites": [["Cs", "2d", "1/3", "2/3", 0.0947], ["Rb", "2d", "1/3", "2/3", 0.4177], ["Na", "2c", 0, 0, 0.2663], ["As", "2d", "1/3", "2/3", 0.7367]], "relaxed_in": "r²SCAN+rVV10", "before_relaxation": {"source": "a calculated one from the Open Quantum Materials Database", "space_group": "P-3m1", "cell": {"a": 5.416, "c": 12.345}, "sites": [["Cs", "2d", "1/3", "2/3", 0.103], ["Rb", "2d", "1/3", "2/3", 0.4163], ["Na", "2c", 0, 0, 0.2693], ["As", "2d", "1/3", "2/3", 0.7334]]}}, "values": {"formation_energy_eV_per_atom": -0.485, "energy_above_hull_meV_per_atom": 0, "cohesive_energy_eV_per_atom": 1.94, "band_gap_eV": 0.63, "gap_is_direct": true, "least_direct_gap_eV": 0.63, "density_g_per_cm3": 3.54, "volume_Å3_per_atom": 37.07, "magnetic_order": "none", "dimensions_of_bonding": 3, "is_polar": false, "nearest_neighbours_Å": {"Na–As": 3.12, "Rb–Na": 3.59, "Cs–As": 3.69}, "neighbours": {"Cs": "4 As (3 at 3.69 and 1 at 4.19 Å), 3 Na at 3.71 Å, 1 Rb at 3.78 Å and 3 Cs at 3.83 Å", "Rb": "3 Na at 3.59 Å, 4 As (3 at 3.61 and 1 at 3.73 Å), 3 Rb at 3.67 Å and 1 Cs at 3.78 Å [RbAs₄ tetrahedron, angles 97 to 120°]", "Na": "3 As at 3.12 Å and 3 Rb at 3.59 Å", "As": "3 Na at 3.12 Å, 4 Rb (3 at 3.61 and 1 at 3.73 Å) and 4 Cs (3 at 3.69 and 1 at 4.19 Å)"}, "lowest_mixture_of_other_formulas": [{"formula": "Cs2NaAs", "space_group": "P6_3/mmc", "share_of_atoms": 0.5, "formation_energy_eV_per_atom": -0.493, "structure_is_by_analogy": true}, {"formula": "Rb2NaAs", "space_group": "P6_3/mmc", "share_of_atoms": 0.5, "formation_energy_eV_per_atom": -0.477, "structure_is_by_analogy": true}], "energy_above_that_mixture_meV_per_atom": 0}, "notes_on_the_results": {"notes": ["With a gap as narrow as this crystal's, r²SCAN+rVV10 can put the wrong valley lowest, as it does in Ge.", "Through its 3 As, Na shares corners with 6 Na (Na–As–Na 120°). That count leaves out Cs and Rb.", "The crystal's strongest bonds, judged by their lengths, formed layers before its relaxation, and now form a three-dimensional network. A bond that joins them, Cs–As, has shortened from 4.56 to 4.19 Å.", "The relaxed crystal is itself among the listed phases, one from OQMD.", "No moments survive from a start with parallel spins.", "The band gap is direct, at Γ.", "At its size, the gap in r²SCAN+rVV10 is typically 20 to 40% too narrow, by our tests, and can be under half the real one."], "on_the_method": {"known_error": "On compounds with a large volume per atom in our tests, it missed measured formation enthalpies by 0.06 eV per atom and volumes by 1.7% on average. Its competing phases and elements may have used any of our builds. Put on one zero, their energies agreed within 0.13 meV per atom in nine of ten, but about one magnetic run in fifty ended in another state."}}, "run_times": {"relaxation_and_ground_state": ["The learned potential PET-MAD, first guess at the structure, which DFT may not use (8 atoms): 20 s on 4 vCPUs (AMD EPYC).", "r²SCAN+rVV10 single point (8 atoms, 36 k-points, spin-polarised): 19 s on 4 vCPUs (Intel Xeon).", "r²SCAN+rVV10 relaxation, 2 runs (8 atoms): 7 s (196 k-points, 2 steps) and 9 s (81 k-points, 7 steps) on 16 vCPUs (AMD EPYC).", "r²SCAN+rVV10 single point with band energies (8 atoms, 108 k-points, bands at 68 k-points): 7 s on 16 vCPUs (AMD EPYC).", "r²SCAN+rVV10 single point with band energies (8 atoms, 108 k-points, bands at 7 k-points): 14 s on 4 vCPUs (Intel Xeon).", "Together these used 9.7 vCPU-minutes."]}}